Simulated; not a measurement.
{"formula": "Sc4GaC2Bi", "space_group": "P-6m2", "property": "orbital make-up of the electronic states", "method": {"name": "r²SCAN, with Löwdin's projections of the states", "program": "our DFT code", "known_error": "In our tests on 61 crystals, our DFT code and VASP agreed within 0.05 eV on a centre and 1 point on a share nine times in ten, but another choice of orbitals often changes a share by 10 to 60% of itself, and typically moves a centre by 0.1 eV, or by 0.3 for an early metal's d and 0.7 for a metal's p."}, "notes": ["Our DFT code projects the states on free atoms' orbitals, made orthogonal by Löwdin's method, and our own script averages over energy, so counts and shares are approximate.", "A shell's centre is the mean energy of the middle 80% of its filled states, over all its element's atoms, and its marks are the means around their 10% and 90% points. Its count includes its share of the bonds, so a formally empty shell has one too.", "Energies are from the Fermi level, and states are counted down to −17 eV. A shell may have gaps between its marks, so its centre is a mean and needn't be a level. Weight in a distant band can pull a mark far out, and the centre too.", "Densities of states are of both spins, and are converged to about 5%, except beside narrow peaks and in dips. Those at the Fermi level are averaged over about 0.1 eV, so beside a steep edge they take in its tail.", "The rest of the states lies in shells that aren't named, such as most elements' outer s, or in no orbital, as between the atoms. Most metals' empty p shells aren't projected on, so their neighbours' counts and shares take in part of that weight.", "The d shell of Sc is wide enough to take in part of the neighbours' states, so its weight in the filled states and at the Fermi level can be too high.", "These states are calculated without spin–orbit coupling, which would split Bi 6p."], "values": {"filled_shells": {"Sc 3d": {"electrons_per_atom": 1.7, "centre_eV": null, "lower_mark_eV": null, "upper_mark_eV": -0.6}, "Ga 4s": {"electrons_per_atom": 1.4, "centre_eV": -5.48, "lower_mark_eV": -7.4, "upper_mark_eV": -2.8}, "Ga 4p": {"electrons_per_atom": 2.3, "centre_eV": -1.51, "lower_mark_eV": null, "upper_mark_eV": -0.4}, "C 2p": {"electrons_per_atom": 3.5, "centre_eV": -2.21, "lower_mark_eV": -3.4, "upper_mark_eV": -1.5}, "Bi 6s": {"electrons_per_atom": 1.8, "centre_eV": -11.42, "lower_mark_eV": -13.2, "upper_mark_eV": -7.3}, "Bi 6p": {"electrons_per_atom": 3.6, "centre_eV": -3.23, "lower_mark_eV": null, "upper_mark_eV": -1.1}}, "states_at_the_fermi_level_per_eV_per_atom": 0.25, "mean_states_per_eV_per_atom_in_ranges_from_the_fermi_level": {"−1.5 to 0 eV": 0.35, "−0.3 to 0 eV": 0.2, "0 to 0.3 eV": 0.4, "0 to 1.5 eV": 0.45}, "shares_at_the_fermi_level_percent": {"Sc 3d": 62, "Ga 4p": 15, "Bi 6p": 15, "Ga 4s": 2, "C 2p": 2, "Bi 6s": 1, "the rest": 4}, "states_at_the_fermi_level_per_eV_per_atom_of_its_element": {"Sc 3d": 0.32, "Ga 4s": 0.035, "Ga 4p": 0.3, "C 2p": 0.016, "Bi 6s": 0.015, "Bi 6p": 0.29}}, "structure": {"cell": {"a": 3.388, "c": 14.491}, "sites": [["Sc", "2g", 0, 0, 0.3245], ["Sc", "2h", "1/3", "2/3", 0.1573], ["Ga", "1a", 0, 0, 0], ["C", "2i", "2/3", "1/3", 0.2468], ["Bi", "1d", "1/3", "2/3", 0.5]], "relaxed_in": "r²SCAN", "starting_structure": "a calculated one from the Open Quantum Materials Database"}, "ground_state": {"method": "r²SCAN", "program": "our DFT code", "energy_above_hull_meV_per_atom": 26, "magnetic_order": "none"}, "notes_on_the_results": {"notes": ["Part of Sc 3d lies far down, among the s bands, which pull its lower mark down to −7.3 eV, and can pull its centre too, which comes out at −2.29 eV, so neither is given as a value.", "Part of Ga 4p lies far down, among the s bands, which pull its lower mark down to −5.5 eV, so that isn't given as a value.", "Part of Bi 6p lies far down, among the s bands, which pull its lower mark down to −6.1 eV, so that isn't given as a value.", "Within 1.5 eV of the Fermi level the density of states, per eV and atom and averaged over about 0.1 eV, is highest (1.33) at the lower end of that range. Within 1.5 eV of the Fermi level it is lowest (0.19) at −0.20 eV."]}, "run_times": {"this_property": ["Our DFT code, r²SCAN single point with density of states (8 atoms, 432 k-points, 2,420-point k-mesh for the density of states): 50 s on 4 vCPUs (AMD EPYC)."]}}